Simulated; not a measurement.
{"formula": "ZnSeO4", "space_group": "Pnma", "property": "lattice thermal conductivity", "of": {"temperature_K": 300}, "method": {"name": "harmonic phonons by finite displacements in r²SCAN", "program": "Our DFT code for the forces and phonopy 4.13 for the interpolation, with our own scripts for the force constants and sums", "known_error": "In our tests of r²SCAN, 11 of 136 crystals with a measured structure had an imaginary mode, and in 7 crystals whose lowest mode was at 20i to 73i cm⁻¹, VASP's lay within 9 cm⁻¹ of it."}, "notes": ["The remaining notes are on the crystal's structure and ground state.", "The gap in r²SCAN is typically 20 to 30% too narrow, by our tests."], "caution": "Some of these results are doubtful; see the notes after them.", "structure": {"cell": {"a": 9.038, "b": 6.732, "c": 4.917}, "sites": [["Zn", "4a", 0, 0, 0], ["Se", "4c", 0.1803, 0.25, 0.4703], ["O", "4c", 0.1233, 0.25, 0.7899], ["O", "4c", 0.3646, 0.25, 0.4358], ["O", "8d", 0.1246, 0.045, 0.3241]], "relaxed_in": "r²SCAN", "starting_structure": "a calculated one from the Materials Project"}, "values": {"conductivity_W_per_m_K": null}, "ground_state": {"method": "r²SCAN", "program": "our DFT code", "energy_above_hull_meV_per_atom": 0, "magnetic_order": "none"}, "notes_on_the_results": {"notes": ["No conductivity was calculated, since the Boltzmann equation needs every phonon to be real.", "There are imaginary modes at 2 of the 8 wavevectors that were calculated. The lowest calculated mode is 12i cm⁻¹ at Γ. It has 93% of its kinetic energy on Zn. Zn moves furthest. So the crystal would probably distort at 0 K, unless zero-point motion prevents it. Heat can make such a structure stable, which harmonic phonons can't show."]}, "run_times": {"this_property": ["Our DFT code, r²SCAN single point (24 atoms, 64 k-points): 16 s on 4 vCPUs (AMD EPYC).", "Our DFT code, r²SCAN single point, 96 runs: from 8 s (24 atoms, 64 k-points) to 43 s (48 atoms, 32 k-points) on 16 vCPUs, summing to 34 min.", "Our DFT code, r²SCAN DFPT permittivity and Born charges with their ground state (24 atoms, 36 k-points, further k-points of its own for the field's response): 25 s on 16 vCPUs (AMD EPYC).", "phonopy, phonon spectrum and thermal properties from given force constants (24 atoms): 10 s on 4 vCPUs (Intel Xeon).", "phonopy, phonon density of states from given force constants (24 atoms): 2 s on 4 vCPUs (Intel Xeon).", "Together these used 9.1 vCPU-hours."]}}